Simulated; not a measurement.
{"formula": "Nb2Se3", "space_group": "P3m1", "property": "optical response and colour of a metal", "method": {"name": "r²SCAN+rVV10", "program": "dft", "known_error": "In our tests on 21 metals, its reflectance near 633 nm missed the measured one by 4 percentage points in the median, but by 19 to 28 in copper, TiN and AuAl₂, and in an earlier test by 38 in VN."}, "notes": ["The spectrum is that of independent particles, without local fields or spin–orbit coupling. The free electrons' damping isn't calculated, but taken as 0.1 eV. The transitions between bands are smeared by 0.1 eV, and their lifetimes, which would smooth peaks and dips, are left out.", "A reflectance is a flat surface's at normal incidence, and the colour is that of its mirror reflection in daylight. They and ε are means over polarisations. The film is free-standing and has that mean ε, and the sunlight is AM1.5G. The sphere is far smaller than the wavelength, and a value for a range is a mean over photon energy.", "These are the figures of the magnetic order that is given, and can change much with that order. The plasma energy and colour can be far off if the moments are false. Local fields would change ε most for light polarised perpendicular to its layers.", "The lowest plasmon is taken as the first energy at which ε₁ rises through zero with an ε₂ under 2, or under 5 if that zero is sharp. The strongest peak of energy loss can lie far higher. Over 8 eV ε₁ often grazes zero, so the plasmon can be many eV wide, and another zero could have counted. Its energy hasn't been tested against measurement."], "caution": "The crystal's structure or ground state is in some doubt; see the notes after the results.", "values": {"unscreened_plasma_energy_of_free_electrons_eV": 2.26, "least_unscreened_plasma_energy_over_polarisations_eV": 0.87, "polarisation_of_plasmon_and_onset": "across c", "lowest_plasmon_eV": 21.06, "interband_onset_eV": null, "reflectance_percent": {"450 nm": 43, "550 nm": 38, "633 nm": 38, "650 nm": 38}, "permittivity_at_633_nm": {"ε1": 9.9, "ε2": 11}, "interband_ε2": {"0.5 eV": 54, "0.75 eV": 17, "1 eV": 11, "1.25 eV": 8.7, "1.5 eV": 9.7, "2 eV": 11, "3 eV": 16, "5 eV": 12}, "colour_CIELAB": {"L*": 68, "a*": 3, "b*": -5, "C*": 6}, "sunlight_absorbed_by_an_opaque_piece_percent": 57, "daylight_through_a_10_nm_film_percent": 36, "width_of_hyperbolic_range_eV": 0.12, "absorption_of_a_small_sphere_in_water_um2_per_um3": {"400 to 700 nm": 9.6, "700 to 1350 nm": 7.0}, "mean_interband_ε2_from_800_to_2500_nm": 15}, "structure": {"cell": {"a": 3.438, "c": 9.92}, "sites": [["Nb", "1a", 0, 0, 0], ["Nb", "1a", 0, 0, 0.3509], ["Se", "1b", "1/3", "2/3", 0.1703], ["Se", "1b", "1/3", "2/3", 0.8311], ["Se", "1c", "2/3", "1/3", 0.5179]], "relaxed_in": "r²SCAN+rVV10", "starting_structure": "a calculated one from the Alexandria database"}, "ground_state": {"method": "r²SCAN+rVV10", "program": "dft", "energy_above_hull_meV_per_atom": 94, "magnetic_order": "ferromagnetic", "kind_of_order_is_decided_in_this_method": false}, "notes_on_the_results": {"notes": ["The free electrons' plasma energy is 2.26 eV (2.7 across c and 0.9 along c). The plasmon is given for light polarised across c, where the crystal conducts best. That polarisation's ε₁ first rises through zero at 0.23 eV, but with an ε₂ of 110 that is too damped to count as a plasmon. The lowest zero that is sharp, or has little loss, is the plasmon at 21.06 eV.", "Up to 8 eV, the mean ε₂ of the transitions between bands has local peaks of 17 at 2.9 eV and 12 at 5.0 eV. For light polarised across c, the ε₂ of the transitions between bands is already over 1 at 0.3 eV, the lowest energy that is looked at, so no onset is given. A clear window, in which it stays under 1 just above the plasmon, is looked for only where the plasmon lies under 5 eV.", "At 633 nm, depending on the polarisation, it reflects 36% across c and 44% along c, a contrast of 8 points.", "Between 0.5 and 5 eV, a small sphere of it in water absorbs with its most prominent peak at 1.19 eV, where its cross-section for each volume is 8.5 μm² per μm³ and ε is 0.67 + 9.4i for the polarisation that absorbs most. By 5 eV that cross-section has risen further, to 41. The sphere's plasmon needs ε₁ near −3.5 and a small ε₂.", "From 0.60 eV to 0.72 eV the crystal is hyperbolic: ε₁ is negative for one polarisation and positive for another, and in both larger in size than ε₂. The loss matters least at 0.68 eV, where ε is −29 + 27i across c and 21 + 9.8i along c. Its lower end is set by the negative ε₁, and just beyond it ε is −44 + 46i across c. Its upper end is set by the negative ε₁, and just beyond it ε is −23 + 23i across c.", "The remaining notes are on the crystal's structure and ground state.", "Another structure of this formula, a measured one (COD 2107255) in space group P2_1/m, lies 65 meV per atom below the crystal.", "The magnetic order is undecided, since the lowest states are too close to rank with confidence. DFT often gives a metal weak moments that the real one lacks, so this one's may not be real."]}, "run_times": {"this_property": ["r²SCAN+rVV10 single point with independent-particle optics (5 atoms, 980 k-points, 78 bands, k·p interpolation between the k-points, spin-polarised): 2.0 min on 4 vCPUs (AMD EPYC)."]}}